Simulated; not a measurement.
{"formula": "C10H8Dy2N4O14S", "space_group": "C2/c", "property": "one free layer's structure and bands, and the energy to peel it off the crystal", "method": {"name": "r²SCAN+rVV10, with HSE06 for the gap that is marked so", "program": "our DFT code", "known_error": "In our tests its exfoliation energies lay within the wide scatter of measurements for three crystals and 35% under the one measurement for a fourth, the gaps of 11 monolayers were on average a fifth narrower than tunnelling spectra give on a substrate (which itself narrows them), and the ionisation energies of three dichalcogenides were within 0.15 eV of the usual values on a substrate, so that with the narrow gaps their affinities came out 0.4 to 0.6 eV too large, while wide-gap BN's ionisation energy was 1.5 eV too small. Those tests were all without HSE06."}, "notes": ["The layers touch through hydrogen atoms and may be held by hydrogen bonds, which hold none of the crystals in our tests.", "X lies along the layer's a, and Y along its b.", "The band edges leave out the 4f levels of Dy, which may really lie in the gap and set the ionisation energy or the affinity.", "The layer's values leave out spin–orbit coupling.", "The shortest contact between the crystal's layers is O–H.", "The layer was relaxed with about 14 Å of vacuum between its images, keeping its symmetry, and wasn't tested for distortions or unstable vibrations. Its cell is converged to about 0.3% by its stress, with any steps made between relaxations in fixed cells.", "The space group and the ground state are the bulk crystal's, as are the sizes of the errors in the later notes, though their warnings about the method hold for the layer too.", "The remaining notes are on the crystal's structure and ground state.", "Dy is calculated as trivalent, with its 4f electrons held in the core, so their moment and levels are left out. Its PAW file is pslibrary's, regenerated with an added f projector that was set by agreement with VASP.", "The gap in r²SCAN+rVV10 is usually too narrow, but the 4f levels that are left out, above all Pr's and Tb's, can really lie inside a wide gap, and make the real one narrower still."], "caution": "Some of these results are doubtful; see the notes after them.", "structure": {"free_layer": {"layer_group_in_its_standard_setting": "p2/b11", "cell": {"a": 6.517, "b": 12.895, "gamma": 90.0}, "columns": ["element", "x", "y", "height_Å"], "atoms": [["Dy", 0.0749, 0.2236, -2.931], ["Dy", 0.9252, 0.7236, -2.931], ["Dy", 0.0749, 0.2764, 2.931], ["Dy", 0.9252, 0.7764, 2.931], ["C", 0.0207, 0.9765, -3.331], ["C", 0.9793, 0.4765, -3.331], ["C", 0.4071, 0.8015, -3.079], ["C", 0.5929, 0.3015, -3.079], ["C", 0.2221, 0.9786, -2.642], ["C", 0.7779, 0.4786, -2.642], ["C", 0.3767, 0.9057, -2.497], ["C", 0.6233, 0.4057, -2.497], ["C", 0.4735, 0.0559, -1.654], ["C", 0.5265, 0.5559, -1.654], ["C", 0.4735, 0.4441, 1.654], ["C", 0.5265, 0.9441, 1.654], ["C", 0.3767, 0.5943, 2.497], ["C", 0.6233, 0.0943, 2.497], ["C", 0.2221, 0.5214, 2.642], ["C", 0.7779, 0.0214, 2.642], ["C", 0.4071, 0.6985, 3.079], ["C", 0.5929, 0.1985, 3.079], ["C", 0.0207, 0.5235, 3.331], ["C", 0.9793, 0.0235, 3.331], ["O", 0.1898, 0.1914, -5.194], ["O", 0.8102, 0.6914, -5.194], ["O", 0.0532, 0.5645, -3.609], ["O", 0.0664, 0.3927, -3.609], ["O", 0.9336, 0.8927, -3.609], ["O", 0.9468, 0.0645, -3.609], ["O", 0.255, 0.7528, -3.521], ["O", 0.745, 0.2528, -3.521], ["O", 0.412, 0.2685, -3.149], ["O", 0.588, 0.7685, -3.149], ["O", 0.1506, 0.3119, -0.924], ["O", 0.8494, 0.8119, -0.924], ["O", 0.1052, 0.6831, -0.882], ["O", 0.8948, 0.1831, -0.882], ["O", 0.1052, 0.8169, 0.882], ["O", 0.8948, 0.3169, 0.882], ["O", 0.1506, 0.1881, 0.924], ["O", 0.8494, 0.6881, 0.924], ["O", 0.412, 0.2315, 3.149], ["O", 0.588, 0.7315, 3.149], ["O", 0.255, 0.7472, 3.521], ["O", 0.745, 0.2472, 3.521], ["O", 0.0532, 0.9355, 3.609], ["O", 0.0664, 0.1073, 3.609], ["O", 0.9336, 0.6073, 3.609], ["O", 0.9468, 0.4355, 3.609], ["O", 0.1898, 0.3086, 5.194], ["O", 0.8102, 0.8086, 5.194], ["N", 0.2864, 0.0717, -2.127], ["N", 0.7136, 0.5717, -2.127], ["N", 0.4673, 0.4574, -1.864], ["N", 0.5327, 0.9575, -1.864], ["N", 0.4673, 0.0426, 1.864], ["N", 0.5327, 0.5426, 1.864], ["N", 0.2864, 0.4283, 2.127], ["N", 0.7136, 0.9283, 2.127], ["H", 0.153, 0.1225, -5.478], ["H", 0.847, 0.6225, -5.478], ["H", 0.3376, 0.1942, -5.121], ["H", 0.6624, 0.6942, -5.121], ["H", 0.3318, 0.4241, -1.596], ["H", 0.6682, 0.9241, -1.596], ["H", 0.4292, 0.6129, -1.18], ["H", 0.5708, 0.1129, -1.18], ["H", 0.4292, 0.8871, 1.18], ["H", 0.5708, 0.3871, 1.18], ["H", 0.3318, 0.0759, 1.596], ["H", 0.6682, 0.5759, 1.596], ["H", 0.3376, 0.3058, 5.121], ["H", 0.6624, 0.8058, 5.121], ["H", 0.153, 0.3775, 5.478], ["H", 0.847, 0.8775, 5.478], ["S", 0.0199, 0.25, 0.0], ["S", 0.9801, 0.75, 0.0]], "relaxed_in": "r²SCAN+rVV10"}, "bulk_crystal": {"cell": {"a": 20.935, "b": 6.584, "c": 12.869, "beta": 108.91}, "sites": [["Dy", "8f", 0.1474, 0.0662, 0.2858], ["C", "8f", 0.0823, 0.4764, 0.0876], ["C", "8f", 0.1261, 0.3894, 0.9596], ["C", "8f", 0.1322, 0.2323, 0.0337], ["C", "8f", 0.1543, 0.4241, 0.8696], ["C", "8f", 0.1646, 0.0318, 0.0446], ["O", "8f", 0.0413, 0.1101, 0.6999], ["O", "8f", 0.0493, 0.1426, 0.333], ["O", "8f", 0.1599, 0.3958, 0.3424], ["O", "8f", 0.173, 0.2744, 0.8255], ["O", "8f", 0.169, 0.0627, 0.633], ["O", "8f", 0.186, 0.041, 0.4728], ["O", "8f", 0.2385, 0.4012, 0.6809], ["N", "8f", 0.0939, 0.4591, 0.4961], ["N", "8f", 0.1054, 0.2897, 0.1134], ["H", "8f", 0.058, 0.4297, 0.6327], ["H", "8f", 0.0795, 0.3244, 0.4563], ["H", "8f", 0.2203, 0.4089, 0.7416], ["H", "8f", 0.2154, 0.2785, 0.6426], ["S", "4e", 0, 0.013, 0.25]], "relaxed_in": "r²SCAN+rVV10", "starting_structure": "a measured one from the Crystallography Open Database"}}, "values": {"exfoliation_energy_meV_per_Å2": 46.3, "exfoliation_energy_meV_per_atom": 50, "exfoliation_energy_without_relaxing_the_layer_meV_per_Å2": 56.6, "layer_band_gap_eV": 3.86, "layer_gap_is_direct": null, "layer_least_direct_gap_eV": 3.87, "layer_least_direct_gap_at": "Γ", "layer_band_gap_hse06_eV": 4.74, "layer_ionisation_energy_eV": 6.21, "layer_electron_affinity_eV": 2.35, "layer_magnetic_order_without_4f_moments": "none", "layer_thickness_between_outermost_nuclei_Å": 10.96, "layer_strain_when_freed_percent": {"least": -1.0, "greatest": 0.2}, "layer_spacing_in_the_crystal_Å": 9.9, "shortest_contact_between_layers_Å": 1.7}, "ground_state": {"method": "r²SCAN+rVV10", "program": "our DFT code", "energy_above_hull_meV_per_atom": 103, "magnetic_order_without_4f_moments": "none"}, "notes_on_the_results": {"notes": ["The layer changes its shape when it's freed, with atoms moving by up to 0.9 Å.", "The layer's gap comes out indirect, with its valence top at Γ and its conduction bottom at a point 0.4 of the way from Γ to X, but by under 0.1 eV, too little for the method to settle.", "In HSE06, by our DFT code, at the same positions and without spin–orbit coupling, the layer's gap is 4.74 eV, direct or nearly so. The crystal's gap in HSE06 is 4.52 eV."]}, "run_times": {"this_property": ["Our DFT code, r²SCAN+rVV10 single point, 19 runs (78 atoms): from 15 s to 41 s (both of those: 24 k-points) on 16 vCPUs, summing to 7.0 min.", "Our DFT code, r²SCAN+rVV10 relaxation in a fixed cell, 8 runs (78 atoms): from 49 s (24 k-points, 12 steps) to 98 s (8 k-points, cell with vacuum, 13 steps) on 16 vCPUs, summing to 9.9 min.", "Our DFT code, r²SCAN+rVV10 single point with band energies, 2 runs (78 atoms, 8 k-points, cell with vacuum): 50 s (bands at 19 k-points) and 59 s (bands at 37 k-points) on 16 vCPUs (AMD EPYC).", "Our DFT code, HSE06 single point with band energies, 2 runs (78 atoms): 4.2 min (9 k-points, bands at 1 k-point) and 28 min (4 k-points, bands at 2 k-points, cell with vacuum) on 32 vCPUs (AMD EPYC).", "Together these used 22 vCPU-hours."]}}